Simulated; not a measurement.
{"formula": "RbBrF6", "space_group": "R-3m", "property": "band gap under pressure", "method": {"name": "r²SCAN, from cells of slightly less and more volume with the shape and atoms relaxed, at 0 K", "program": "dft", "known_error": "In our tests of r²SCAN on nine mostly stiff crystals without moments, the gap's dE/d ln V was on average 1.0 eV from the measured one and its dE/dP 7 meV per GPa, though a soft crystal's error per GPa can be many times that."}, "notes": ["The remaining notes are on the crystal's structure and ground state.", "The gap of a halide in r²SCAN is typically 25 to 35% too narrow, by our tests."], "caution": "Some of these results are doubtful; see the notes after them.", "values": {"gap_slope_with_pressure_meV_per_GPa": -32.3, "gap_slope_with_log_volume_eV": 0.59, "least_direct_gap_slope_with_log_volume_eV": 0.37, "hydrostatic_bulk_modulus_GPa": 18.3}, "structure": {"cell": {"a": 7.761, "c": 7.575}, "sites": [["Rb", "3a", 0, 0, 0], ["Br", "3b", 0, 0, 0.5], ["F", "18h", 0.1127, 0.8873, 0.6469]], "relaxed_in": "r²SCAN", "starting_structure": "a calculated one from the Materials Cloud three-dimensional crystals database, as copied in the data set Massive Atomic Diversity"}, "ground_state": {"method": "r²SCAN", "program": "dft", "energy_above_hull_meV_per_atom": 0, "band_gap_eV": 4.23, "magnetic_order": "none"}, "notes_on_the_results": {"notes": ["With 2% less and more volume (steps of 0.02 in ln V), and the shape and atoms relaxed, the pressure changes by +0.39 and −0.34 GPa, which is a bulk modulus of 18.3 GPa. Each 1% of volume changes a by 0.32% and c by 0.35%.", "The r²SCAN gap changes by −12 meV when squeezed and by +11 meV when stretched, so dE/d ln V is 0.59 eV and dE/dP is −32.3 meV per GPa.", "The least direct gap changes by −8 meV when squeezed and by +7 meV when stretched, so its dE/d ln V is 0.37 eV and its dE/dP is −20.5 meV per GPa.", "A slope of under 1 eV in the volume is within the method's error, so even its sign is unsure."]}, "run_times": {"this_property": ["r²SCAN relaxation in a fixed cell, 5 runs (8 atoms, 7×7×7 k-mesh): from 4 s (2 steps) to 7 s (1 step) on 16 vCPUs (AMD EPYC), summing to 27 s.", "r²SCAN single point with band energies, 3 runs (8 atoms, bands at 46 k-points): from 7 s (108 k-points) to 8 s (80 k-points) on 4 vCPUs (AMD EPYC), summing to 23 s.", "Together these used 8.7 vCPU-minutes."]}}